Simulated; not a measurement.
{"material": "amorphous Hf₀.₇La₀.₃O₁.₃₅N₀.₃₄ on GaN", "family": "amorphous insulators on GaN and silicon carbide", "design": {"channel": "GaN", "host": "Hf", "guest": "La", "share": 0.3, "nitrogen": 0.2}, "what": "one cell of amorphous Hf₀.₇La₀.₃O₁.₃₅N₀.₃₄", "formula": "Hf26La11N13O49", "method": "Quenched from the melt with the learned potential PET-MAD, which also gave the vibrations, and relaxed with its cell in r²SCAN (our DFT code). The gap with vibrations is from one snapshot, so its difference from the gap at rest is noisy. A gap is at Γ. It passes over one filled level for every 20 anions, and up to as many empty ones that are spread over fewer than ten atoms. The optical permittivity is from r²SCAN in VASP.", "check_against_measurements": {"summary": "Barriers for holes were compared with 18 photoemission values from three groups, mostly of simple oxides on GaN. A change of insulator within one group's values was 0.63 eV off, against 1.03 eV for predicting no change, but among the metal oxides alone it was hardly better than predicting no change. Barriers for electrons failed the same check (1.6 eV off, no better than no change), and oxynitrides, the interface's own dipole and the other properties are unchecked.", "properties": {"barrier for holes": {"bar": "missed, with an error in a change of 0.63 eV, where 0.5 was allowed and predicting no change gives 1.03", "least_change_taken_as_resolved": "0.65 eV"}}, "failed": {"barrier for electrons": "an error in a change of 1.63 eV, against a bar of 0.50 and 1.60 for predicting no change"}}, "known_limit": "Against 12 measured cases on GaN and SiC, ten of this method's conduction edges were within about 0.8 eV, as often high as low. MgO's was about 3 eV too low, and that of an oxide of Al and Ti 1.5 eV too high. So a change in the barrier for electrons between insulators was no better than predicting none.", "caveats": ["By our own rule, a cell is partly crystallised if its cations' strongest Bragg peak is over half a perfect crystal's. Glassy ones have 0.15 to 0.4 of it, and some lie between.", "The hybrid's gaps of these glasses can miss those of real films by about 2 eV either way. Silica's is 9.9 eV against a measured 8.9 (Afanas'ev and Stesmans, 2000), and MgO's barriers on GaN are 2.3 eV for holes and 0.1 for electrons, against a measured 1.2 and 2.8 (Supardan and colleagues, 2019)."], "quench_ps": 13.8, "partly_crystallised": false, "density_g_cm3": 8.044, "optical_permittivity_zz": 4.506, "gap_ev": {"r2scan": 3.186, "hse06": 4.015, "dielectric_dependent_pbe0": 4.54, "dielectric_dependent_pbe0_with_vibrations": 4.162}, "cations": {"Hf": {"anions_around": 5.923, "median_bond_angstrom": 2.1}, "La": {"anions_around": 6.818, "median_bond_angstrom": 2.516}}, "largest_force_left_ev_angstrom": 0.047, "structure_from_learned_potential": {"lattice_angstrom": [[11.393, 0.0, 0.0], [0.0, 11.393, 0.0], [0.0, 0.0, 11.393]], "sites_fractional": [["O", 0.5394, 0.8605, 0.6988], ["Hf", 0.5711, 0.5891, 0.9951], ["Hf", 0.2328, 0.6686, 0.5526], ["O", 0.2011, 0.1003, 0.6737], ["N", 0.5533, 0.1329, 0.3373], ["O", 0.9987, 0.8923, 0.1614], ["O", 0.5892, 0.271, 0.089], ["Hf", 0.622, 0.9748, 0.4141], ["O", 0.0202, 0.9828, 0.616], ["O", 0.0881, 0.66, 0.4513], ["Hf", 0.1293, 0.7728, 0.0871], ["O", 0.7669, 0.3226, 0.2686], ["O", 0.6438, 0.931, 0.2391], ["O", 0.4133, 0.6263, 0.9097], ["N", 0.0489, 0.1598, 0.175], ["Hf", 0.3341, 0.0591, 0.013], ["O", 0.9577, 0.1745, 0.7647], ["O", 0.2481, 0.1098, 0.4363], ["Hf", 0.8524, 0.3899, 0.427], ["O", 0.0994, 0.8572, 0.8217], ["O", 0.548, 0.4306, 0.611], ["Hf", 0.2991, 0.5749, 0.0426], ["O", 0.8799, 0.6691, 0.7205], ["O", 0.2366, 0.3421, 0.354], ["La", 0.4495, 0.8251, 0.2123], ["O", 0.7315, 0.2765, 0.7986], ["O", 0.3911, 0.6618, 0.665], ["N", 0.4946, 0.2137, 0.7383], ["Hf", 0.3786, 0.1884, 0.3508], ["La", 0.313, 0.8094, 0.8107], ["Hf", 0.0705, 0.0288, 0.0632], ["La", 0.393, 0.4777, 0.7418], ["N", 0.3966, 0.243, 0.9485], ["O", 0.9445, 0.7358, 0.9979], ["O", 0.7511, 0.0186, 0.7442], ["O", 0.4727, 0.0092, 0.1108], ["O", 0.4073, 0.2787, 0.5012], ["Hf", 0.5589, 0.0272, 0.7582], ["O", 0.8766, 0.533, 0.331], ["O", 0.0988, 0.9008, 0.3898], ["O", 0.604, 0.7472, 0.0602], ["La", 0.1594, 0.3121, 0.5415], ["Hf", 0.8876, 0.2324, 0.161], ["O", 0.9398, 0.0117, 0.9355], ["La", 0.7674, 0.8415, 0.6286], ["Hf", 0.1769, 0.9747, 0.5249], ["Hf", 0.6084, 0.1, 0.1725], ["O", 0.2902, 0.7025, 0.1566], ["Hf", 0.562, 0.2464, 0.573], ["La", 0.0703, 0.336, 0.9061], ["O", 0.6188, 0.5346, 0.3334], ["Hf", 0.0207, 0.676, 0.8471], ["O", 0.7829, 0.0883, 0.1336], ["N", 0.2283, 0.4063, 0.0764], ["Hf", 0.964, 0.6077, 0.5738], ["La", 0.7393, 0.456, 0.7104], ["O", 0.3058, 0.1901, 0.1794], ["N", 0.4694, 0.5021, 0.1068], ["O", 0.8243, 0.7434, 0.2533], ["N", 0.1707, 0.1191, 0.9201], ["Hf", 0.7396, 0.6564, 0.3912], ["Hf", 0.6257, 0.4151, 0.2048], ["O", 0.1085, 0.6363, 0.685], ["La", 0.7934, 0.8683, 0.0974], ["N", 0.7843, 0.9782, 0.4782], ["Hf", 0.3161, 0.1762, 0.7897], ["O", 0.3693, 0.6787, 0.4304], ["Hf", 0.995, 0.7775, 0.3368], ["Hf", 0.0693, 0.028, 0.7867], ["O", 0.4456, 0.9099, 0.4038], ["Hf", 0.5736, 0.2708, 0.8971], ["Hf", 0.3919, 0.3307, 0.1013], ["Hf", 0.4588, 0.7967, 0.5422], ["N", 0.3938, 0.0082, 0.8484], ["O", 0.711, 0.5074, 0.0804], ["N", 0.226, 0.9281, 0.072], ["O", 0.4657, 0.3433, 0.2741], ["Hf", 0.1467, 0.3076, 0.2093], ["O", 0.8837, 0.2579, 0.9893], ["N", 0.6286, 0.7736, 0.474], ["La", 0.9111, 0.5617, 0.1214], ["N", 0.1736, 0.6612, 0.9488], ["N", 0.2756, 0.8447, 0.5946], ["O", 0.7357, 0.2972, 0.5377], ["O", 0.8838, 0.7411, 0.4788], ["Hf", 0.8169, 0.1336, 0.8719], ["O", 0.637, 0.1016, 0.9206], ["O", 0.5714, 0.066, 0.5789], ["O", 0.9722, 0.5093, 0.894], ["O", 0.0633, 0.6714, 0.2148], ["La", 0.426, 0.4843, 0.4218], ["O", 0.2709, 0.4881, 0.5597], ["O", 0.9741, 0.4314, 0.5695], ["La", 0.8768, 0.1249, 0.5559], ["O", 0.9939, 0.3839, 0.166], ["O", 0.7815, 0.5434, 0.532], ["O", 0.9704, 0.262, 0.4116], ["O", 0.2285, 0.333, 0.7561], ["O", 0.5854, 0.4567, 0.8617]]}, "structure_after_r2scan": {"lattice_angstrom": [[11.305, -0.214, 0.17], [-0.214, 11.546, 0.079], [0.17, 0.079, 11.291]], "sites_fractional": [["O", 0.5341, 0.8679, 0.6971], ["Hf", 0.574, 0.5866, 0.9945], ["Hf", 0.2349, 0.6704, 0.5449], ["O", 0.1968, 0.0977, 0.6764], ["N", 0.5569, 0.1348, 0.3178], ["O", 0.9893, 0.8871, 0.1632], ["O", 0.5991, 0.2714, 0.0868], ["Hf", 0.6222, 0.9929, 0.4092], ["O", 0.0119, 0.9692, 0.6241], ["O", 0.0929, 0.6685, 0.4436], ["Hf", 0.1236, 0.7737, 0.0699], ["O", 0.7764, 0.3363, 0.2674], ["O", 0.6474, 0.9356, 0.2338], ["O", 0.4188, 0.6231, 0.907], ["N", 0.031, 0.1571, 0.1855], ["Hf", 0.3293, 0.057, 0.0158], ["O", 0.9494, 0.156, 0.7627], ["O", 0.2447, 0.107, 0.4384], ["Hf", 0.8617, 0.3939, 0.4312], ["O", 0.0984, 0.8501, 0.8332], ["O", 0.5428, 0.4354, 0.5976], ["Hf", 0.2979, 0.576, 0.0423], ["O", 0.8776, 0.6723, 0.7166], ["O", 0.2449, 0.3442, 0.3614], ["La", 0.4569, 0.8111, 0.2236], ["O", 0.7359, 0.2711, 0.8068], ["O", 0.3912, 0.6658, 0.6599], ["N", 0.494, 0.2189, 0.7422], ["Hf", 0.3817, 0.1858, 0.3524], ["La", 0.3155, 0.8093, 0.8062], ["Hf", 0.0604, 0.0319, 0.0686], ["La", 0.4032, 0.4821, 0.7389], ["N", 0.3933, 0.2393, 0.9569], ["O", 0.9417, 0.7242, 0.9967], ["O", 0.7427, 0.0152, 0.7532], ["O", 0.4581, 0.9949, 0.1154], ["O", 0.4104, 0.2728, 0.5018], ["Hf", 0.5551, 0.0332, 0.7553], ["O", 0.8989, 0.5435, 0.3492], ["O", 0.0948, 0.9068, 0.3898], ["O", 0.6065, 0.7434, 0.0624], ["La", 0.1628, 0.3179, 0.5502], ["Hf", 0.8787, 0.2343, 0.1534], ["O", 0.9338, 0.0006, 0.9402], ["La", 0.7721, 0.8478, 0.6274], ["Hf", 0.1729, 0.971, 0.5292], ["Hf", 0.6021, 0.0911, 0.1498], ["O", 0.2925, 0.7145, 0.1379], ["Hf", 0.565, 0.2596, 0.5786], ["La", 0.0825, 0.3463, 0.9258], ["O", 0.6259, 0.5295, 0.3322], ["Hf", 0.0176, 0.6684, 0.8399], ["O", 0.7797, 0.0901, 0.0996], ["N", 0.2237, 0.4073, 0.0896], ["Hf", 0.9636, 0.6116, 0.5634], ["La", 0.7832, 0.4557, 0.739], ["O", 0.2923, 0.1897, 0.1903], ["N", 0.4679, 0.5001, 0.1081], ["O", 0.8194, 0.7322, 0.2528], ["N", 0.1632, 0.123, 0.923], ["Hf", 0.7383, 0.6521, 0.4011], ["Hf", 0.6268, 0.4103, 0.2024], ["O", 0.1055, 0.6386, 0.6769], ["La", 0.7915, 0.8574, 0.0935], ["N", 0.786, 0.9905, 0.4759], ["Hf", 0.3094, 0.1773, 0.793], ["O", 0.3772, 0.6823, 0.4185], ["Hf", 0.9952, 0.7829, 0.3297], ["Hf", 0.0621, 0.0213, 0.7922], ["O", 0.4549, 0.9137, 0.4083], ["Hf", 0.5728, 0.274, 0.8993], ["Hf", 0.3797, 0.3303, 0.1075], ["Hf", 0.4664, 0.7957, 0.5432], ["N", 0.3865, 0.0089, 0.8479], ["O", 0.7139, 0.5095, 0.0772], ["N", 0.2092, 0.9325, 0.0683], ["O", 0.4668, 0.3401, 0.2729], ["Hf", 0.1302, 0.2999, 0.2348], ["O", 0.8952, 0.2576, 0.9807], ["N", 0.6345, 0.771, 0.4779], ["La", 0.9109, 0.559, 0.1344], ["N", 0.1685, 0.6434, 0.9428], ["N", 0.2735, 0.8426, 0.5916], ["O", 0.746, 0.2923, 0.5363], ["O", 0.8845, 0.7461, 0.4775], ["Hf", 0.8105, 0.1262, 0.8852], ["O", 0.622, 0.1017, 0.9263], ["O", 0.5723, 0.0787, 0.5746], ["O", 0.954, 0.4996, 0.8702], ["O", 0.0669, 0.678, 0.209], ["La", 0.4255, 0.4815, 0.4183], ["O", 0.2706, 0.4921, 0.5607], ["O", 0.9733, 0.4332, 0.5785], ["La", 0.8843, 0.1268, 0.5589], ["O", 0.9949, 0.3799, 0.1517], ["O", 0.7829, 0.5393, 0.5404], ["O", 0.9983, 0.2893, 0.3956], ["O", 0.2356, 0.3349, 0.7601], ["O", 0.5952, 0.4568, 0.861]]}, "run_times": ["r²SCAN and HSE06 on the channel's crystal in our DFT code (4 atoms): 11 s on 16 vCPUs (Intel Xeon).", "melt, quench and vibrations of the glass with PET-MAD, 6 runs (99 atoms): 1,258 to 2,766 s each on 4 vCPUs (AMD EPYC, Intel Xeon).", "r²SCAN relaxation of the glass in our DFT code, 6 runs (99 atoms): 297 to 1,242 s each on 16 vCPUs (Intel Xeon).", "levels of the glass in our DFT code, once with HSE06 and twice with dielectric-dependent PBE0, 6 runs (99 atoms): 712 to 1,100 s each on 16 vCPUs (Intel Xeon).", "melt and quench of the insulator on the channel with PET-MAD, 10 runs (283 atoms): 1,078 to 2,027 s each on 16 vCPUs (AMD EPYC, Intel Xeon).", "r²SCAN relaxation of the stack in our DFT code, 10 runs (373 atoms): 507 to 1,505 s each on 16 vCPUs (Intel Xeon)."]}